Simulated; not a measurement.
{"formula": "HfZr2Se6", "space_group": "P-3m1", "property": "band gap", "method": {"name": "HSE06, without phonons or spin–orbit coupling, but for the values that name the coupling", "program": "dft", "known_error": "In our tests on 150 semiconductors to which it gave 1 to 4 eV, HSE06 missed the measured gap by 0.3 eV on average, and was up to about 1 eV too narrow in ionic ones."}, "notes": ["HSE06's band edges were sought on its k-mesh, at points where the ground state's bands lie at or near their edges, and where its own levels pointed to a narrower gap. So a place that symmetry doesn't fix is usually taken from those bands, and is only rough.", "The change that spin–orbit coupling makes to the gap is from HSE06 made self-consistent with it.", "In our tests on 16 gaps under 4 eV, HSE06 with the coupling was 0.2 eV narrower than measured on average, and it can be 1 eV narrower in an ionic crystal.", "Coordinates of k are in the reciprocal axes of the conventional cell."], "caution": "The crystal's structure or ground state is in some doubt; see the notes after the results.", "values": {"band_gap_eV": 1.0, "gap_type": "indirect", "valence_top_at": "near k = (0.03, 0.03, 0)", "conduction_bottom_at": "L", "least_direct_gap_eV": 1.81, "least_direct_gap_at": "Γ", "band_gap_with_spin_orbit_eV": 0.83, "least_direct_gap_with_spin_orbit_eV": 1.63}, "structure": {"cell": {"a": 3.776, "c": 18.574}, "sites": [["Hf", "1a", 0, 0, 0], ["Zr", "2c", 0, 0, 0.3333], ["Se", "2d", "1/3", "2/3", 0.0834], ["Se", "2d", "1/3", "2/3", 0.418], ["Se", "2d", "1/3", "2/3", 0.7515]], "relaxed_in": "r²SCAN+rVV10", "starting_structure": "a calculated one, made by putting other elements into a structure from the Materials Project or the Crystallography Open Database and relaxing it with the learned potential PET-OMat"}, "ground_state": {"method": "r²SCAN+rVV10", "program": "dft", "energy_above_hull_meV_per_atom": 1, "band_gap_eV": 0.63, "band_gap_with_spin_orbit_eV": 0.48, "magnetic_order": "none"}, "notes_on_the_results": {"notes": ["The remaining notes are on the crystal's structure and ground state.", "The crystal's relaxation moved far from the starting structure."]}, "run_times": {"this_property": ["HSE06 single point with band energies, 2 runs (9 atoms): 17 s (25 k-points, bands at 2 k-points) and 41 s (98 k-points, bands at 6 k-points) on 16 vCPUs (AMD EPYC).", "HSE06+SOC single point with band energies (9 atoms, 25 k-points, bands at 2 k-points): 1.9 min on 16 vCPUs (AMD EPYC).", "Together these used 46 vCPU-minutes."]}}